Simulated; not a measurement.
{"formula": "Ba2Sr4Ag", "space_group": "P2/m", "property": "Bader charges", "method": {"name": "r²SCAN, with Bader's analysis of the density", "program": "our DFT code", "known_error": "In our tests on over 100 crystals, our DFT code's and VASP's mean charges of an element differed by 0.01 e in the median, and by about 0.3 e at most, in perchlorates, where our DFT code's match a calculation with all the electrons."}, "notes": ["Sites are numbered by element in the order of the structure's list, and are given only where an element's atoms differ by 0.05 e or more.", "A Bader charge is not an oxidation state: in a salt it's usually smaller, and in an alloy it also counts how the atoms share the space.", "Our own script averages the atoms' charges, and gives any maximum of the density on a bond between two like atoms of a non-metal or metalloid to those atoms.", "Electrons between the atoms, as in an electride, count as an atom's unless the density has a maximum there.", "The remaining notes are on the crystal's structure and ground state.", "r²SCAN can give a metal moments that are too large, or that the real one lacks, and can choose the wrong order."], "caution": "The crystal's structure or ground state is in some doubt; see the notes after the results.", "structure": {"cell": {"a": 8.028, "b": 4.296, "c": 11.356, "beta": 104.88}, "sites": [["Ba", "2m", 0.2528, 0, 0.4989], ["Sr", "2m", 0.1338, 0, 0.8446], ["Sr", "2n", 0.3848, 0.5, 0.179], ["Ag", "1b", 0, 0.5, 0]], "relaxed_in": "r²SCAN", "starting_structure": "a calculated one from the Alexandria database"}, "values": {"mean_charges_e": {"Ba": -0.17, "Sr": 0.62, "Ag": -2.15}, "charges_of_unlike_sites_e": {"Sr1": 0.74, "Sr2": 0.5}, "mean_basin_volumes_Å3": {"Ba": 68.9, "Sr": 45.0, "Ag": 60.6}}, "ground_state": {"method": "r²SCAN", "program": "our DFT code", "energy_above_hull_meV_per_atom": 74, "magnetic_order": "ferromagnetic", "kind_of_order_is_decided_in_this_method": false}, "notes_on_the_results": {"notes": ["The remaining notes are on the crystal's structure and ground state.", "The magnetic order is undecided, since a rougher run with opposed spins, which are slight within the atomic spheres, ended near or below parallel spins and wasn't followed up."]}, "run_times": {"this_property": ["Our DFT code, r²SCAN single point with Bader charges, 2 runs (7 atoms, 240 k-points, spin-polarised): 4.2 to 7.3 min each on 16 vCPUs (Intel Xeon)."]}}